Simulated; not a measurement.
{"formula": "SnBr2", "space_group": "Pnma", "property": "phonon spectrum", "method": {"name": "harmonic phonons by finite displacements in r²SCAN+rVV10", "program": "The DFT code for the forces and phonopy 4.13 for the interpolation, with our own scripts for the force constants and sums", "known_error": "In our tests of r²SCAN on insulators without moments, the highest optical frequency at Γ, without any longitudinal shift, was typically 1.3% from the measured one (91 crystals) and the entropy at 298 K 1.2% (62), with nine in ten within about 6 and 4%, but one soft polar mode was 30% too low."}, "notes": ["The force constants are from frozen waves at 8 distinct wavevectors, on a superlattice that is at least 8 Å across.", "The LO–TO splitting is from Born charges and ε∞ found by perturbation theory with r²SCAN.", "The optical frequencies at Γ are without the shift of the longitudinal modes.", "The sums over the modes are given whether or not the crystal survives to each temperature, and leave out anharmonicity and thermal expansion.", "An instability between the calculated wavevectors could be missed, as could a weak one to a uniform strain.", "The Debye temperature is that of a Debye spectrum with the same mean frequency, and can lie far from the usual one, which rests on the sound waves.", "The dispersion's lines are in the reciprocal axes of the conventional cell, and run from Γ up to the wave that doubles the primitive cell. A point with * is interpolated, which is least sure for the lowest branches, and can make a real mode imaginary. At ζ = 0 the longitudinal modes have their shift for that direction. On a superlattice under 10 Å across, a low mode with * can be off by half or more, as one was in our test of HfVGe. Here the interpolation may well make the lowest modes too soft.", "Wavevectors q are in the reciprocal axes of the conventional cell.", "The values leave out spin–orbit coupling.", "The remaining notes are on the crystal's structure and ground state.", "The gap of a halide in r²SCAN+rVV10 is typically 25 to 35% too narrow, by our tests."], "caution": "Some of these results are doubtful; see the notes after them.", "values": {"has_imaginary_modes": false, "highest_frequency_cm-1": 185, "optical_frequencies_at_gamma_cm-1": [26, 28, 34, 39, 43, 47, 48, 50, 58, 60, 62, 67, 78, 79, 84, 87, 92, 97, 98, 98, 99, 104, 106, 109, 112, 117, 135, 143, 145, 155, 158, 165, 179], "highest_longitudinal_frequency_at_gamma_cm-1": 185, "frequencies_at_zone_boundary_cm-1": {"q = (1/2, 0, 1/2)": [18, 18, 20, 20, 31, 31, 42, 42, 46, 46, 57, 57, 58, 58, 70, 70, 84, 84, 90, 90, 95, 95, 99, 99, 109, 109, 111, 111, 125, 125, 146, 146, 157, 157, 183, 183], "q = (1/2, 0, 0)": [19, 19, 27, 27, 31, 31, 37, 37, 45, 45, 56, 56, 61, 61, 73, 73, 86, 86, 88, 88, 93, 93, 100, 100, 104, 104, 113, 113, 126, 126, 149, 149, 157, 157, 183, 183], "q = (0, 0, 1/2)": [19, 19, 23, 23, 32, 32, 33, 33, 55, 55, 56, 56, 58, 58, 76, 76, 86, 86, 86, 86, 94, 94, 99, 99, 107, 107, 110, 110, 138, 138, 148, 148, 170, 170, 172, 172], "q = (0, 1/2, 1/2)": [35, 35, 41, 41, 43, 43, 49, 49, 52, 52, 59, 59, 67, 67, 68, 68, 88, 88, 90, 90, 100, 100, 104, 104, 104, 104, 116, 116, 124, 124, 135, 135, 148, 148, 165, 165], "q = (0, 1/2, 0)": [36, 36, 37, 37, 44, 44, 46, 46, 56, 56, 62, 62, 68, 68, 68, 68, 84, 84, 91, 91, 100, 100, 101, 101, 106, 106, 112, 112, 123, 123, 142, 142, 153, 153, 159, 159], "q = (1/2, 1/2, 1/2)": [39, 39, 39, 39, 46, 46, 46, 46, 57, 57, 57, 57, 68, 68, 68, 68, 89, 89, 89, 89, 102, 102, 102, 102, 107, 107, 107, 107, 133, 133, 133, 133, 156, 156, 156, 156], "q = (1/2, 1/2, 0)": [40, 40, 40, 40, 44, 44, 44, 44, 57, 57, 57, 57, 67, 67, 67, 67, 89, 89, 89, 89, 102, 102, 102, 102, 107, 107, 107, 107, 131, 131, 131, 131, 157, 157, 157, 157]}, "dispersion_cm-1": {"(ζ, 0, 0)": {"ζ = 0": [0, 0, 0, 26, 28, 34, 39, 47, 48, 48, 50, 58, 60, 62, 67, 78, 84, 86, 87, 92, 97, 98, 98, 99, 104, 106, 112, 112, 117, 135, 145, 146, 155, 165, 179, 185], "ζ = 1/4*": [11, 16, 19, 24, 29, 33, 39, 44, 44, 47, 52, 60, 61, 62, 68, 77, 85, 85, 87, 92, 93, 96, 99, 99, 104, 106, 112, 113, 120, 135, 141, 153, 156, 160, 181, 184], "ζ = 1/2": [19, 19, 27, 27, 31, 31, 37, 37, 45, 45, 56, 56, 61, 61, 73, 73, 86, 86, 88, 88, 93, 93, 100, 100, 104, 104, 113, 113, 126, 126, 149, 149, 157, 157, 183, 183]}, "(0, ζ, 0)": {"ζ = 0": [0, 0, 0, 26, 28, 34, 39, 43, 47, 48, 58, 60, 62, 67, 78, 79, 84, 87, 92, 95, 97, 98, 98, 104, 106, 109, 112, 117, 135, 143, 145, 155, 158, 165, 166, 179], "ζ = 1/4*": [28, 28, 40, 42, 45, 46, 48, 50, 59, 59, 60, 65, 66, 68, 73, 77, 86, 91, 91, 92, 95, 98, 98, 106, 106, 108, 110, 121, 121, 134, 137, 146, 154, 157, 160, 165], "ζ = 1/2": [36, 36, 37, 37, 44, 44, 46, 46, 56, 56, 62, 62, 68, 68, 68, 68, 84, 84, 91, 91, 100, 100, 101, 101, 106, 106, 112, 112, 123, 123, 142, 142, 153, 153, 159, 159]}, "(0, 0, ζ)": {"ζ = 0": [0, 0, 0, 26, 28, 34, 39, 43, 48, 50, 58, 60, 62, 62, 69, 78, 79, 84, 87, 92, 97, 98, 98, 99, 104, 109, 110, 112, 135, 143, 145, 155, 158, 165, 174, 179], "ζ = 1/4*": [11, 13, 16, 24, 30, 33, 36, 40, 50, 51, 57, 59, 60, 60, 72, 78, 80, 84, 87, 92, 94, 96, 98, 100, 105, 109, 110, 111, 136, 141, 146, 152, 164, 166, 173, 177], "ζ = 1/2": [19, 19, 23, 23, 32, 32, 33, 33, 55, 55, 56, 56, 58, 58, 76, 76, 86, 86, 86, 86, 94, 94, 99, 99, 107, 107, 110, 110, 138, 138, 148, 148, 170, 170, 172, 172]}}, "density_of_states": {"bin_width_cm-1": 10, "percent_of_modes": [0, 1, 2, 8, 10, 10, 8, 5, 7, 11, 10, 5, 4, 5, 3, 5, 3, 2, 1]}, "mean_frequency_cm-1": 89, "mean_frequency_by_element_cm-1": {"Sn": 79, "Br": 93}, "debye_temperature_of_the_mean_frequency_K": 170, "widest_gap_cm-1": 0, "zero_point_energy_meV_per_atom": 16.5, "vibrational_free_energy_meV_per_atom": {"50 K": 14, "100 K": 5, "200 K": -29, "298 K": -74, "600 K": -259, "1000 K": -564}, "vibrational_entropy_J_per_K_mol_atoms": {"50 K": 11.0, "100 K": 23.9, "200 K": 39.8, "298 K": 49.5, "600 K": 66.7, "1000 K": 79.4}, "isochoric_heat_capacity_J_per_K_mol_atoms": {"50 K": 15.1, "100 K": 21.4, "200 K": 24.0, "298 K": 24.5, "600 K": 24.8, "1000 K": 24.9}, "isochoric_specific_heat_at_298_K_J_per_g_K": 0.264, "mean_on_site_force_constant_N_per_m": {"Sn": 58, "Br": 47}, "rms_displacement_along_one_axis_at_298_K_Å": null, "rms_displacement_along_one_axis_at_0_K_Å": {"Sn": 0.051, "Br": 0.053}, "rms_displacement_by_axis_at_298_K_Å": null}, "measured": ["Measured: heat capacity 79 J/(mol K) (298.15 K).", "Measured: heat capacity 78.97 J/(mol K) (298.15 K).", "Measured: standard entropy 150 J/(mol K) (298 K).", "Measured: standard entropy 146 J/(mol K), or 48.7 J/(K·mol of atoms) (orthorhombic)."], "structure": {"cell": {"a": 8.574, "b": 4.181, "c": 10.433}, "sites": [["Sn", "4c", 0.1246, 0.25, 0.1684], ["Br", "4c", 0.0118, 0.25, 0.6799], ["Br", "4c", 0.3334, 0.25, 0.4483]], "relaxed_in": "r²SCAN+rVV10", "starting_structure": "a calculated one from the Materials Project"}, "ground_state": {"method": "r²SCAN+rVV10", "program": "dft", "energy_above_hull_meV_per_atom": 0, "magnetic_order": "none"}, "notes_on_the_results": {"notes": ["The zone's boundary is listed only where a wave doubles the cell. The softest mode there has 51% of its kinetic energy on Br and 49% on Sn. Sn moves furthest.", "The spectrum has no gap wider than 6 cm⁻¹.", "In the interpolation, a few waves near zero frequency give 25% of the atoms' mass-weighted mean square displacement when warm. So the displacements at 298 K are unsettled and may be far off, and those at 0 K and the sums at 50 to 200 K are less sure than the rest.", "The displacements at 0 K are rough, since they rest on long waves that slide layers, chains or molecules past one another."]}, "run_times": {"this_property": ["r²SCAN+rVV10 single point (12 atoms, 48 k-points): 14 s on 4 vCPUs (AMD EPYC).", "r²SCAN+rVV10 single point, 50 runs: from 6 s (12 atoms, 48 k-points) to 21 s (24 atoms, 24 k-points) on 16 vCPUs (AMD EPYC), summing to 11 min.", "r²SCAN DFPT permittivity and Born charges with their ground state (12 atoms, 40 k-points, further k-points of its own for the field's response): 18 s on 16 vCPUs (AMD EPYC).", "phonopy, phonon spectrum and thermal properties from given force constants (12 atoms): 3 s on 4 vCPUs (AMD EPYC).", "phonopy, phonon density of states from given force constants (12 atoms): 2 s on 4 vCPUs (AMD EPYC).", "phonopy, phonon dispersion from given force constants (12 atoms): 2 s on 4 vCPUs (AMD EPYC).", "Together these used 3.0 vCPU-hours."]}}